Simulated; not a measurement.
{"formula": "Ca3SiO", "space_group": "Imma", "property": "point defect", "of": {"defect": "N on O's site"}, "method": {"name": "HSE06 supercell at one k-point, with the atoms held where r²SCAN left them after a search in PBEsol, and corrected for its size", "program": "VASP 6.6.1, with our DFT code for the band gap and the permittivities, and pydefect 0.10.1 for the correction", "known_error": "Only two deep acceptors' levels were checked, which were 0.06 and 0.13 eV deeper than measured."}, "notes": ["Only the nearest neighbours are listed, so longer bonds may be left out.", "A shallow level's depth isn't the hybrid's own, since the model takes its mass and permittivity from the study in r²SCAN.", "The remaining notes are on the crystal's structure and ground state.", "A measured crystal that otherwise matches it is reported with a distortion to a lower symmetry, which the calculated one lacks."], "caution": "Some of these results are doubtful; see the notes after them.", "values": {"host_band_gap_eV": 0.59, "stable_charges": [0, -1], "transition_levels": [{"charges": "0/-1", "above_valence_band_eV": 0.0, "below_conduction_band_eV": 0.59, "kind": "shallow acceptor"}]}, "structure": {"cell": {"a": 6.636, "b": 9.387, "c": 6.659}, "sites": [["Ca", "4e", 0, 0.25, 0.0361], ["Ca", "8g", 0.25, 0.5184, 0.25], ["Si", "4e", 0, 0.25, 0.501], ["O", "4a", 0, 0, 0]], "relaxed_in": "r²SCAN", "starting_structure": "a calculated one from the Materials Project"}, "ground_state": {"method": "r²SCAN", "program": "our DFT code", "energy_above_hull_meV_per_atom": 0, "magnetic_order": "none"}, "notes_on_the_results": {"notes": ["Charges from +1 to −1 were calculated, in a supercell of 60 atoms whose images lie 11.5 Å apart. There, at one mean-value k-point, away from Γ, VASP relaxed six defect structures with PBEsol, and then, with r²SCAN, the best at each charge that the defect held. A relaxation stops, often at its first step in the second functional, once it is predicted to gain under 4 meV more in the first or 8 meV in the second, and that gain is counted. One that runs out of steps may have up to 50 meV left. The size correction (after Kumagai and Oba) uses a static permittivity of 28 to 32 by axis, from our DFT code's perturbation theory with r²SCAN. That functional gives this crystal a direct gap of only 0.30 eV, so the permittivity is a rough one, from a coarse k-mesh that avoids the points of high symmetry.", "VASP then ran HSE06 on two of the defect's structures and on the perfect cell, with the atoms held. Those are the states that were stable in r²SCAN or might become so, and the hybrid hasn't tested any other charge. The valence-band top is the perfect cell's highest level, moved by r²SCAN's step from its k-point to the true top, and the gap of 0.6 eV is HSE06's by our DFT code.", "As the Fermi level rises through the gap, the defect's charge goes from 0 to −1. (0/−1) is shallow: no deeper state of its hole was found, and a hydrogen-like model with a calculated band mass of 0.18 free-electron masses binds it by under 0.01 eV. No positive state was found to be stable in the gap.", "Counting from the valence-band top, the study from r²SCAN's energies, in the same gap, has (0/−1) shallow, under 0.01 eV from the valence-band top by a hydrogen-like model.", "At a charge of −1, it has 6 Ca at 2.33 Å, where O had 6 Ca at 2.36 Å.", "In HSE06 some of the charge is in a band at a charge of 0, so that state is left out.", "These further numbers aren't settled. A state at a charge of 0 isn't counted, since some of the charge is in a band. If it is counted, then by HSE06's own states, at 0 and −1, (0/−1) lies 0.21 eV inside the valence band. The energy of so spread a hole depends on the cell. At its one k-point, the perfect crystal's highest filled level lies 0.40 eV below the valence-band top, and the hole gains up to 0.11 eV by exchange with itself.", "The remaining notes are on the crystal's structure and ground state.", "In r²SCAN, a gap as narrow as this crystal's is often half the real one, or less."]}, "run_times": {"this_property": ["Our DFT code, r²SCAN single point (10 atoms, 48 k-points): 4 s on 4 vCPUs (AMD EPYC).", "Our DFT code, HSE06 single point (10 atoms, 4×4×4 k-mesh): 19 s on 16 vCPUs (AMD EPYC).", "Our DFT code, r²SCAN single point with band energies (10 atoms, 108 k-points, bands at 4 k-points): 10 s on 4 vCPUs (AMD EPYC).", "Our DFT code, r²SCAN DFPT permittivity and Born charges with their ground state (10 atoms, 48 k-points): 64 s on 16 vCPUs (AMD EPYC).", "Our DFT code, r²SCAN DFPT Γ-point phonons with their ground state (10 atoms, 48 k-points): 5.3 min on 16 vCPUs (AMD EPYC).", "pydefect, finite-size charge corrections, 6 runs: 1 to 2 s each on 4 vCPUs (AMD EPYC), summing to 9 s.", "Its runs, timed or not, include those on the perfect crystal, and the semilocal search for the defect's structures."]}}